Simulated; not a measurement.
{"formula": "Sr2Ni2In3", "space_group": "C2/m", "property": "electric field gradients and quadrupole couplings", "method": {"name": "r²SCAN", "program": "our DFT code", "known_error": "In our tests on 74 crystals, 83 quadrupole couplings of various elements lay typically 10% from the measured ones, and within 25% four times in five, though small ones can be far off."}, "notes": ["The gradients are for atoms at rest. Vzz is the tensor's principal value of largest size. A coupling is the size of eQVzz/h, for the isotope's tabulated quadrupole moment Q (Stone, IAEA, INDC(NDS)-0833, 2021). A site's number counts its element's sites in the structure's order.", "Spin–orbit coupling is left out, which can move the gradients at and beside In. In our tests it moved some heavy elements' by next to nothing, and Bi's in Bi₂Se₃ by over half.", "The gradient at Ni is less sure than the known error says. In our repeats of gradients over 0.3 × 10²¹ V/m² that passed our other checks, our DFT code's and VASP's sizes differed by over a quarter at 17 of 48 sites of Ni and 12 of 44 of Ir, against 4% of all others."], "caution": "Some of these results are doubtful; see the notes after them.", "structure": {"cell": {"a": 11.22, "b": 4.34, "c": 7.831, "beta": 119.7}, "sites": [["Sr", "4i", 0.3611, 0, 0.2273], ["Ni", "4i", 0.3793, 0, 0.8034], ["In", "2a", 0, 0, 0], ["In", "4i", 0.1476, 0, 0.4449]], "relaxed_in": "r²SCAN", "starting_structure": "a calculated one from the Alexandria database"}, "values": {"sites": {"Sr": {"Vzz_1e21_V_per_m2": -6.92, "asymmetry": 0.52, "isotope": "87Sr", "quadrupole_coupling_size_MHz": 51.0, "highest_NQR_line_MHz": 8.31}, "Ni": {"Vzz_1e21_V_per_m2": 2.02, "asymmetry": 0.6, "isotope": "61Ni", "quadrupole_coupling_size_MHz": 7.93, "highest_NQR_line_MHz": 4.2}, "In1": {"Vzz_1e21_V_per_m2": -16.6, "asymmetry": 0.8, "Vzz_axis": "along b", "isotope": "115In", "quadrupole_coupling_size_MHz": 310, "highest_NQR_line_MHz": 48.9}, "In2": {"Vzz_1e21_V_per_m2": 8.32, "asymmetry": 0.64, "Vzz_axis": "at 70° to its shortest bond (to Ni)", "isotope": "115In", "quadrupole_coupling_size_MHz": 155, "highest_NQR_line_MHz": 25.0}}}, "ground_state": {"method": "r²SCAN", "program": "our DFT code", "energy_above_hull_meV_per_atom": 96, "magnetic_order": "none"}, "notes_on_the_results": {"notes": ["By Löwdin's projections, In1's p orbital along the axis of Vzz holds 0.94 electrons, and the two across it 0.77 each on average; In2's p orbital along the axis of Vzz holds 0.71 electrons, and the two across it 0.78 each on average. These counts move charge from anions to cations, so they compare only between sites with like neighbours, and to about 0.03 electron. In our tests an imbalance of under 0.2 electron followed the gradient poorly.", "At Sr and Ni, a coarser mesh of k-points may change the gradient by up to a quarter, or by 0.04 × 10²¹ V/m² where it is small.", "Where the asymmetry is near 1, Vzz's sign and axis say little."]}, "run_times": {"this_property": ["Our DFT code, r²SCAN single point with electric field gradients, 2 runs (7 atoms): 21 s (1,176 k-points) and 34 s (2,400 k-points) on 16 vCPUs (AMD EPYC).", "Our DFT code, r²SCAN single point (7 atoms, 576 k-points): 15 s on 16 vCPUs (AMD EPYC).", "Together these used 19 vCPU-minutes."]}}